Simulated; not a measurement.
{"formula": "LiAlS2", "space_group": "Pna2_1", "property": "orbital make-up of the electronic states", "method": {"name": "r²SCAN, with Löwdin's projections of the states", "program": "our DFT code", "known_error": "In our tests on 61 crystals, our DFT code and VASP agreed within 0.05 eV on a centre and 1 point on a share nine times in ten, but another choice of orbitals often changes a share by 10 to 60% of itself, and typically moves a centre by 0.1 eV, or by 0.3 for an early metal's d and 0.7 for a metal's p."}, "notes": ["Our DFT code projects the states on free atoms' orbitals, made orthogonal by Löwdin's method, and our own script averages over energy, so counts and shares are approximate.", "A shell's centre is the mean energy of the middle 80% of its filled states, over all its element's atoms, and its marks are the means around their 10% and 90% points. Its count includes its share of the bonds, so a formally empty shell has one too.", "Energies are from the valence-band top, and states are counted down to −17 eV. A shell may have gaps between its marks, so its centre is a mean and needn't be a level. Weight in a distant band can pull a mark far out, and the centre too.", "The shares of the highest filled and the lowest empty state are means over any states that are degenerate with them. Those within 0.3 eV can differ, since a flatter band nearby can outweigh that state.", "The remaining notes are on the crystal's structure and ground state.", "The gap in r²SCAN is typically 20 to 30% too narrow, by our tests."], "caution": "Some of these results are doubtful; see the notes after them.", "values": {"filled_shells": {"Al 3p": {"electrons_per_atom": 1.6, "centre_eV": null, "lower_mark_eV": null, "upper_mark_eV": -1.3}, "S 3p": {"electrons_per_atom": 5.0, "centre_eV": -1.52, "lower_mark_eV": -3.8, "upper_mark_eV": -0.2}}, "shares_within_0.3_eV_of_the_valence_band_top_percent": {"S 3p": 97, "Al 3p": 1, "the rest": 3}, "shares_within_0.3_eV_of_the_conduction_band_bottom_percent": {"Al 3p": 39, "S 3p": 12, "the rest": 49}, "shares_of_the_highest_filled_state_percent": {"S 3p": 98, "the rest": 2}, "shares_of_the_lowest_empty_state_percent": {"Al 3p": 42, "S 3p": 11, "the rest": 48}}, "structure": {"cell": {"a": 6.509, "b": 7.871, "c": 6.21}, "sites": [["Li", "4a", 0.0846, 0.1225, 0], ["Al", "4a", 0.0737, 0.626, 0.0046], ["S", "4a", 0.0639, 0.6134, 0.3687], ["S", "4a", 0.0957, 0.1392, 0.3933]], "relaxed_in": "r²SCAN", "starting_structure": "a calculated one from the Materials Project"}, "ground_state": {"method": "r²SCAN", "program": "our DFT code", "energy_above_hull_meV_per_atom": 0, "magnetic_order": "none"}, "notes_on_the_results": {"notes": ["Part of Al 3p lies far down, among the s bands, which pull its lower mark down to −11.7 eV, and can pull its centre too, which comes out at −5.49 eV, so neither is given as a value.", "The rest of the states lies in shells that aren't named, such as most elements' outer s, or in no orbital, as between the atoms. At the conduction-band bottom it is so large that the named shells are a poor description. Most metals' empty p shells aren't projected on, so their neighbours' counts and shares take in part of that weight."]}, "run_times": {"this_property": ["Our DFT code, r²SCAN single point with density of states (16 atoms, 4×4×4 k-mesh, 567-point k-mesh for the density of states): 29 s on 16 vCPUs (Intel Xeon)."]}}